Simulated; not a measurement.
{"formula": "La6RhO12", "space_group": "R-3", "property": "effective masses", "method": {"name": "r²SCAN without spin–orbit coupling or phonons, as the bare bands' conductivity masses, averaged over each edge's carriers at 300 K", "program": "The DFT code and BoltzTraP2 26.3.1", "known_error": "We have no test on magnets or on bands as narrow as its electrons' and holes', whose masses depend strongly on the functional, and whose real carriers often hop as small polarons."}, "notes": ["A carrier's mass is the harmonic mean over directions.", "The distance to the next band is the least at one k-point, among the states within 0.1 eV of the edge.", "A density-of-states mass is that of one band with both spins which would hold as many carriers.", "The moments are held in their order, which a real crystal may have lost at 300 K. Another order, even of nearly the same energy, can halve or double a heavy mass.", "Coordinates of k are in the reciprocal axes of the conventional cell.", "The remaining notes are on the crystal's structure and ground state.", "r²SCAN can choose the wrong magnetic order, or give one to a crystal that really has none."], "caution": "Some of these results are doubtful; see the notes after them.", "structure": {"cell": {"a": 10.286, "c": 9.934}, "sites": [["La", "18f", 0.0486, 0.2566, 0.6489], ["Rh", "3a", 0, 0, 0], ["O", "18f", 0.0381, 0.2281, 0.4052], ["O", "18f", 0.0428, 0.178, 0.894]], "relaxed_in": "r²SCAN", "starting_structure": "a calculated one from the Alexandria database"}, "values": {"electron_mass_mₑ": 7.3, "electron_masses_by_direction_mₑ": {"in the ab plane": 10, "along c": 4.7}, "electron_density_of_states_mass_mₑ": 7.1, "effective_density_of_conduction_states_at_300_K_per_cm3": 4.8e+20, "conduction_bottom_at": "zone-boundary point k = (0.5, 0.5, 0)", "distance_to_the_next_conduction_band_of_its_spin_eV": 0.0, "distance_to_the_conduction_bottom_of_the_other_spin_eV": 2.25, "hole_mass_mₑ": 5.3, "hole_masses_by_direction_mₑ": {"in the ab plane": 4.8, "along c": 6.5}, "hole_density_of_states_mass_mₑ": 8.1, "effective_density_of_valence_states_at_300_K_per_cm3": 5.8e+20, "valence_top_at": "zone-boundary point k = (0.5, 0.5, 0)", "distance_to_the_next_valence_band_of_its_spin_eV": 0.01, "distance_to_the_valence_top_of_the_other_spin_eV": 0.03}, "ground_state": {"method": "r²SCAN", "program": "dft", "energy_above_hull_meV_per_atom": 45, "magnetic_order": "ferromagnetic", "kind_of_order_is_decided_in_this_method": false}, "notes_on_the_results": {"notes": ["The gap of these bands, 0.74 eV, is well under HSE06's, 1.48, so their edges may be other states than the real ones, or have other shapes.", "The remaining notes are on the crystal's structure and ground state.", "The magnetic order is undecided, since the lowest states are too close to rank with confidence.", "The gap depends on the order: in r²SCAN and on the same k-points, another state, with opposed spins and no net moment, has a gap that is 0.06 eV wider.", "Without a U, the gap in r²SCAN of a compound with moments on an open d shell can be several times too narrow.", "The ground state leaves out spin–orbit coupling, which is strong on Rh, and can change or remove the moments, and with them the order and any gap."]}, "run_times": {"this_property": ["r²SCAN single point with band energies, 5 runs (19 atoms, 160 k-points, spin-polarised): from 19 s (bands at 32 k-points) to 79 s (bands at 320 k-points) on 16 vCPUs (AMD EPYC), summing to 4.7 min.", "BoltzTraP2, band interpolation and Boltzmann transport (19 atoms, 18 bands, 481 irreducible k-points): 10 s on 4 vCPUs (Intel Xeon).", "Together these used 76 vCPU-minutes."]}}